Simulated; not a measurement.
{"material": "Pd(001) on TiO₂(110) (rutile structure)", "family": "metal films on oxides and halides", "design": {"metal": "Pd(001)", "substrate": "TiO2(110)"}, "interface": "Pd(001) on TiO₂(110) (rutile structure)", "metal_structure": "fcc", "model": "A clean film on a clean face, at 0 K. It is strained to a common cell with at least six of its atoms to a layer, and never to a smaller one or a multiple of that, even where the two lattices match, so it usually meets the face at many different sites. The work of adhesion is the work to part them, or twice the metal's surface energy if that is less. The contact angle follows from it by the Young–Dupré equation.", "method": "r²SCAN+rVV10 with PAW, in the DFT code. The film was then moved to slabs of six and of seven layers, relaxed beforehand in the face's smallest cell. The work to part is the mean on those two, and the DFT structure and the distances are on seven layers. The ceramic's surface energy is the mean for slabs of six and of seven layers, which give 0.87 and 0.96 J/m², by r²SCAN+rVV10, with its own PAW datasets and a smooth cutoff centred on 540 eV. Those two had every atom free, 0.05 eV of smearing and a dipole correction. The metal's surface energy is for the film's own strain, by r²SCAN+rVV10, with its own PAW datasets and a smooth cutoff centred on 390 eV. The crystal was strained in the plane as the film is, and its planes' spacing was relaxed. A slab of eight such planes, with one cell in the plane and so no room to reconstruct, was relaxed, and counted from that crystal. With no strain that method gives 2.09 J/m², against 2.10 at 450 eV in the DFT code. Each material's crystal, the ceramic's surface energy and an insulator's band edges were calculated once beforehand, and aren't among this design's timed runs. The crystals and edges are from the DFT code.", "check_against_measurements": {"summary": "The work of adhesion was compared with published wetting, mostly read at second hand (Harding 1970, Ogino 1973, Li 1992, Gladkikh 2015, and others). Nearly all is of liquid drops, whose works were divided by 0.78, the median ratio of the liquids' measured tensions to the calculated surface energies. On 46 pairs, changes were 0.73 J/m² off, against 0.84 for predicting none, but changes of substrate alone were no better than predicting none, and Fe, Co and Ni on silica came out about 1 J/m² too low. So the least change is supported only for a change of metal. A single contact angle, fitted to all pairs, does better, at 0.60. Pairs that reacted in the laboratory were left out, though some are allowed here, such as Ti on MgO. The angle was not scored, and the height and the barrier are unchecked. Three pairs that were found later, on Y₂O₃ and BaTiO₃, were missed by 0.4 to 0.6 J/m², and leave those figures nearly as they are. Only 16 of the listed crystals were compared, so the rest are unchecked, as are films of Sb, Bi and compounds.", "properties": {"work of adhesion": {"bar": "missed, with an error in a change of 0.73 J/m² where at most 0.45 was allowed, and 73% of signs right where 80% were needed", "least_change_taken_as_resolved": "0.8 J/m²"}}, "failed": {"a work of adhesion's change between two substrates": "an error in a change of 0.68 J/m², against a bar of 0.45 and 0.60 for predicting no change"}}, "warnings": ["There is no Hubbard U, and no spin unless the metal is a magnet, so electrons that pass to the oxide's cations are poorly described."], "caution": "Some of these results are doubtful; see the notes after them.", "work_of_adhesion_J_per_m2": 0.95, "work_to_part_J_per_m2": 0.95, "work_to_part_before_sides_relax_J_per_m2": null, "work_to_part_by_PET_MAD_J_per_m2": null, "given_back_as_sides_relax_J_per_m2": null, "contact_angle_degrees": 122, "metal_surface_energy_J_per_m2": 2.06, "ceramic_surface_energy_mean_of_both_faces_J_per_m2": 0.91, "first_layer_above_highest_ceramic_atom_angstrom": 1.85, "first_layer_to_nearest_ceramic_atom": {"Pd–O": {"least_angstrom": 2.03, "mean_angstrom": 2.57, "film_atoms": 11, "film_atoms_near_the_least": 5, "near_means_within_angstrom": 0.35}, "Pd–Ti": {"least_angstrom": 3.4, "mean_angstrom": 3.47, "film_atoms": 11, "film_atoms_near_the_least": 11, "near_means_within_angstrom": 0.35}}, "in_the_top_angstrom_of_a_cell_of_the_bare_face": "1 O", "area_angstrom2": 76.5, "film_principal_strains": [-0.0194, -0.063], "angle_as_laid_between_film_shortest_in_plane_bond_and_face_shortest_repeat_degrees": 26.0, "k_mesh": [5, 2, 1], "electron_barrier_with_HSE06_edges_eV": null, "ceramic_HSE06_gap_on_its_mesh_eV": 3.39, "barrier_range_over_the_middle_atoms_eV": null, "barrier_definition": "The bulk's HSE06 conduction edge, lined up on the electrostatic potential at the slab's middle atoms, less the slab's r²SCAN+rVV10 Fermi level. The range is the span of those atoms' line-ups. That span is between single sites of a thin, relaxed slab, and isn't the mean's error. In 173 test designs the innermost atoms alone moved the mean by at most about 0.25 eV.", "bulk_HSE06_and_r2SCAN_edges_seconds_on_16_CPUs": 7, "structure_relaxed_by_PET_MAD": {"cell_angstrom": [[0.0, -5.904, 0.0], [12.964, -2.952, 0.0], [0.0, 0.0, 27.982]], "elements": ["O", "O", "O", "O", "Ti", "Ti", "Ti", "Ti", "Ti", "Ti", "Ti", "Ti", "O", "O", "O", "O", "O", "O", "O", "O", "O", "O", "O", "O", "O", "O", "O", "O", "Ti", "Ti", "Ti", "Ti", "Ti", "Ti", "Ti", "Ti", "O", "O", "O", "O", "O", "O", "O", "O", "O", "O", "O", "O", "O", "O", "O", "O", "Ti", "Ti", "Ti", "Ti", "Ti", "Ti", "Ti", "Ti", "O", "O", "O", "O", "O", "O", "O", "O", "O", "O", "O", "O", "Pd", "Pd", "Pd", "Pd", "Pd", "Pd", "Pd", "Pd", "Pd", "Pd", "Pd", "Pd", "Pd", "Pd", "Pd", "Pd", "Pd", "Pd", "Pd", "Pd", "Pd", "Pd", "Pd", "Pd", "Pd", "Pd", "Pd", "Pd", "Pd", "Pd", "Pd", "Pd", "Pd", "Pd", "Pd", "Pd", "Pd", "Pd", "Pd", "Pd", "Pd", "Pd", "Pd", "Pd"], "positions_angstrom": [[3.242, -5.894, 5.5], [3.242, -2.942, 5.5], [9.724, -5.894, 5.5], [9.724, -2.942, 5.5], [6.484, -5.902, 6.844], [6.484, -2.95, 6.844], [0.002, -2.95, 6.844], [0.002, -5.902, 6.844], [3.243, -4.412, 6.58], [3.243, -1.46, 6.58], [9.725, -4.412, 6.58], [9.725, -7.364, 6.58], [1.203, -4.42, 6.556], [1.203, -1.468, 6.556], [7.685, -4.42, 6.556], [7.685, -7.372, 6.556], [5.283, -4.42, 6.554], [5.283, -1.468, 6.554], [11.765, -4.42, 6.554], [11.765, -7.371, 6.554], [3.243, -5.902, 8.021], [3.243, -2.95, 8.021], [9.724, -5.902, 8.021], [9.724, -2.95, 8.021], [6.482, -5.902, 8.69], [6.482, -2.95, 8.69], [0.0, -2.95, 8.69], [0.0, -5.902, 8.69], [3.241, -5.904, 9.963], [3.241, -2.952, 9.963], [9.723, -5.904, 9.963], [9.723, -2.952, 9.963], [6.482, -4.428, 9.963], [6.482, -1.476, 9.963], [0.0, -1.476, 9.963], [0.0, -4.428, 9.963], [4.509, -4.428, 9.963], [4.509, -1.476, 9.963], [10.991, -4.428, 9.963], [10.991, -7.38, 9.963], [1.972, -4.428, 9.963], [1.972, -1.476, 9.963], [8.454, -4.428, 9.963], [8.454, -7.38, 9.963], [6.485, -5.905, 11.27], [6.479, -2.95, 11.275], [-0.004, -2.951, 11.269], [0.004, -5.906, 11.275], [3.232, -5.905, 11.972], [3.24, -2.95, 11.972], [9.719, -5.907, 11.968], [9.718, -2.955, 11.981], [6.481, -5.896, 13.141], [6.477, -2.946, 13.144], [-0.009, -2.949, 13.138], [-0.0, -5.9, 13.145], [3.236, -4.412, 13.25], [3.236, -1.461, 13.303], [9.716, -4.38, 13.321], [9.721, -7.34, 13.235], [1.224, -4.418, 13.365], [1.222, -1.485, 13.375], [7.707, -4.419, 13.365], [7.709, -7.384, 13.378], [5.25, -4.432, 13.359], [5.254, -1.467, 13.374], [11.733, -4.42, 13.381], [11.729, -7.388, 13.349], [3.218, -5.9, 14.478], [3.261, -2.95, 14.483], [9.726, -5.904, 14.447], [9.721, -2.944, 14.532], [8.463, -9.334, 16.359], [7.29, -6.948, 16.322], [6.17, -10.478, 16.293], [12.072, -10.77, 16.335], [10.911, -8.373, 16.353], [9.675, -11.812, 16.473], [15.517, -12.049, 16.424], [14.371, -9.607, 16.352], [13.204, -13.142, 16.29], [17.958, -11.06, 16.35], [16.81, -14.508, 16.432], [7.9, -11.119, 18.437], [6.738, -8.722, 18.418], [5.566, -6.32, 18.43], [11.466, -12.502, 18.436], [10.277, -10.072, 18.476], [9.087, -7.641, 18.477], [14.972, -13.805, 18.454], [13.802, -11.397, 18.429], [12.627, -8.994, 18.419], [17.356, -12.765, 18.455], [16.164, -10.331, 18.485], [8.503, -9.394, 20.536], [7.324, -6.978, 20.536], [6.146, -10.467, 20.536], [12.038, -10.735, 20.536], [10.86, -8.32, 20.536], [9.681, -11.809, 20.536], [15.574, -12.077, 20.536], [14.396, -9.662, 20.536], [13.217, -13.15, 20.536], [17.931, -11.004, 20.536], [16.752, -14.492, 20.536], [7.914, -11.138, 22.482], [6.735, -8.723, 22.482], [5.557, -6.308, 22.482], [11.449, -12.48, 22.482], [10.271, -10.064, 22.482], [9.092, -7.649, 22.482], [14.985, -13.821, 22.482], [13.806, -11.406, 22.482], [12.628, -8.991, 22.482], [17.342, -12.748, 22.482], [16.163, -10.333, 22.482]]}, "structure_relaxed_by_DFT": {"cell_angstrom": [[0.0, -5.904, 0.0], [12.964, -2.952, 0.0], [0.0, 0.0, 41.01]], "elements": ["O", "O", "O", "O", "Ti", "Ti", "Ti", "Ti", "Ti", "Ti", "Ti", "Ti", "O", "O", "O", "O", "O", "O", "O", "O", "O", "O", "O", "O", "O", "O", "O", "O", "Ti", "Ti", "Ti", "Ti", "Ti", "Ti", "Ti", "Ti", "O", "O", "O", "O", "O", "O", "O", "O", "O", "O", "O", "O", "O", "O", "O", "O", "Ti", "Ti", "Ti", "Ti", "Ti", "Ti", "Ti", "Ti", "O", "O", "O", "O", "O", "O", "O", "O", "O", "O", "O", "O", "O", "O", "O", "O", "Ti", "Ti", "Ti", "Ti", "Ti", "Ti", "Ti", "Ti", "O", "O", "O", "O", "O", "O", "O", "O", "O", "O", "O", "O", "O", "O", "O", "O", "Ti", "Ti", "Ti", "Ti", "Ti", "Ti", "Ti", "Ti", "O", "O", "O", "O", "O", "O", "O", "O", "O", "O", "O", "O", "O", "O", "O", "O", "Ti", "Ti", "Ti", "Ti", "Ti", "Ti", "Ti", "Ti", "O", "O", "O", "O", "O", "O", "O", "O", "O", "O", "O", "O", "O", "O", "O", "O", "Ti", "Ti", "Ti", "Ti", "Ti", "Ti", "Ti", "Ti", "O", "O", "O", "O", "O", "O", "O", "O", "O", "O", "O", "O", "Pd", "Pd", "Pd", "Pd", "Pd", "Pd", "Pd", "Pd", "Pd", "Pd", "Pd", "Pd", "Pd", "Pd", "Pd", "Pd", "Pd", "Pd", "Pd", "Pd", "Pd", "Pd", "Pd", "Pd", "Pd", "Pd", "Pd", "Pd", "Pd", "Pd", "Pd", "Pd", "Pd", "Pd", "Pd", "Pd", "Pd", "Pd", "Pd", "Pd", "Pd", "Pd", "Pd", "Pd"], "positions_angstrom": [[3.287, -5.881, 5.499], [3.287, -2.929, 5.499], [-3.195, -2.929, 5.499], [-3.195, 0.023, 5.499], [6.528, -5.881, 6.989], [6.528, -2.93, 6.989], [0.046, -2.93, 6.989], [0.046, 0.022, 6.99], [3.287, -4.406, 6.559], [3.287, -1.454, 6.559], [-3.195, -1.454, 6.559], [-3.195, 1.498, 6.56], [1.266, -4.405, 6.654], [1.266, -1.453, 6.654], [-5.216, -1.453, 6.654], [-5.216, 1.499, 6.654], [5.308, -4.405, 6.654], [5.308, -1.453, 6.654], [-1.174, -1.453, 6.654], [-1.174, 1.499, 6.654], [3.287, -5.88, 8.047], [3.287, -2.928, 8.047], [-3.195, -2.928, 8.048], [-3.195, 0.023, 8.048], [6.529, -5.878, 21.811], [6.529, -2.927, 21.812], [0.046, -2.928, 21.812], [0.045, 0.026, 21.813], [3.286, -5.878, 23.091], [3.288, -2.927, 23.089], [-3.194, -2.927, 23.096], [-3.195, 0.025, 23.088], [6.528, -4.405, 22.996], [6.528, -1.449, 22.995], [0.046, -1.452, 22.995], [0.046, 1.502, 22.997], [4.574, -4.403, 23.065], [4.573, -1.451, 23.067], [-1.909, -1.45, 23.069], [-1.908, 1.5, 23.07], [2.0, -4.402, 23.066], [2.001, -1.451, 23.067], [-4.481, -1.45, 23.07], [-4.481, 1.5, 23.069], [6.531, -5.88, 24.377], [6.525, -2.925, 24.374], [0.042, -2.924, 24.378], [0.051, 0.022, 24.376], [3.288, -5.872, 25.014], [3.287, -2.933, 25.015], [-3.194, -2.928, 25.016], [-3.193, 0.027, 25.023], [6.532, -5.878, 26.202], [6.526, -2.927, 26.189], [0.043, -2.927, 26.2], [0.05, 0.026, 26.192], [3.287, -4.401, 26.382], [3.289, -1.452, 26.35], [-3.197, -1.447, 26.366], [-3.191, 1.494, 26.373], [1.28, -4.396, 26.454], [1.28, -1.455, 26.455], [-5.199, -1.444, 26.436], [-5.203, 1.495, 26.471], [5.296, -4.406, 26.46], [5.294, -1.45, 26.446], [-1.186, -1.444, 26.472], [-1.19, 1.492, 26.441], [3.271, -5.891, 27.522], [3.308, -2.913, 27.538], [-3.192, -2.924, 27.504], [-3.203, 0.021, 27.576], [9.769, -5.879, 18.548], [9.769, -2.927, 18.548], [3.287, -2.927, 18.546], [3.287, 0.024, 18.547], [6.528, -5.88, 19.774], [6.528, -2.928, 19.777], [0.047, -2.928, 19.774], [0.046, 0.024, 19.776], [9.769, -4.417, 19.81], [9.769, -1.463, 19.81], [3.287, -1.463, 19.808], [3.287, 1.488, 19.809], [7.786, -4.404, 19.83], [7.786, -1.452, 19.83], [1.304, -1.452, 19.83], [1.304, 1.5, 19.83], [5.27, -4.404, 19.829], [5.27, -1.452, 19.83], [-1.212, -1.452, 19.83], [-1.212, 1.5, 19.83], [9.769, -5.879, 21.093], [9.769, -2.927, 21.095], [3.287, -2.927, 21.092], [3.287, 0.025, 21.091], [13.01, -5.88, 15.306], [13.01, -2.928, 15.306], [6.528, -2.928, 15.306], [6.528, 0.024, 15.306], [9.769, -5.88, 16.51], [9.769, -2.928, 16.512], [3.287, -2.928, 16.511], [3.287, 0.024, 16.51], [13.01, -4.404, 16.584], [13.01, -1.452, 16.584], [6.528, -1.452, 16.583], [6.528, 1.5, 16.583], [11.047, -4.403, 16.57], [11.047, -1.451, 16.57], [4.565, -1.451, 16.569], [4.565, 1.5, 16.57], [8.491, -4.403, 16.57], [8.491, -1.451, 16.57], [2.009, -1.451, 16.57], [2.009, 1.5, 16.57], [13.01, -5.879, 17.848], [13.01, -2.928, 17.848], [6.528, -2.928, 17.848], [6.528, 0.024, 17.847], [16.251, -5.882, 12.042], [16.251, -2.93, 12.042], [9.769, -2.93, 12.042], [9.769, 0.022, 12.042], [13.01, -5.88, 13.395], [13.01, -2.929, 13.394], [6.528, -2.929, 13.394], [6.528, 0.023, 13.395], [16.251, -4.415, 13.24], [16.251, -1.463, 13.24], [9.769, -1.463, 13.24], [9.769, 1.489, 13.24], [14.268, -4.405, 13.315], [14.268, -1.453, 13.315], [7.786, -1.453, 13.315], [7.786, 1.499, 13.315], [11.752, -4.405, 13.315], [11.752, -1.453, 13.315], [5.27, -1.453, 13.315], [5.27, 1.499, 13.315], [16.251, -5.879, 14.593], [16.251, -2.927, 14.593], [9.769, -2.927, 14.594], [9.769, 0.025, 14.594], [19.492, -5.881, 8.784], [19.492, -2.929, 8.783], [13.01, -2.929, 8.784], [13.01, 0.023, 8.784], [16.25, -5.881, 9.875], [16.249, -2.929, 9.875], [9.768, -2.929, 9.875], [9.768, 0.023, 9.875], [19.49, -4.405, 10.171], [19.49, -1.453, 10.171], [13.008, -1.453, 10.171], [13.008, 1.499, 10.171], [17.538, -4.405, 10.038], [17.538, -1.453, 10.038], [11.056, -1.453, 10.038], [11.056, 1.499, 10.038], [14.963, -4.405, 10.037], [14.963, -1.453, 10.037], [8.482, -1.453, 10.038], [8.482, 1.499, 10.038], [19.492, -5.881, 11.341], [19.492, -2.929, 11.341], [13.01, -2.929, 11.341], [13.01, 0.023, 11.341], [8.46, -9.355, 29.408], [7.301, -6.955, 29.382], [6.16, -10.481, 29.385], [12.066, -10.773, 29.387], [10.91, -8.367, 29.422], [9.676, -11.813, 29.534], [15.533, -12.061, 29.478], [14.365, -9.633, 29.409], [13.211, -13.152, 29.387], [17.965, -11.044, 29.41], [16.787, -14.509, 29.501], [7.904, -11.125, 31.492], [6.737, -8.725, 31.476], [5.567, -6.322, 31.49], [11.461, -12.501, 31.494], [10.277, -10.069, 31.518], [9.085, -7.653, 31.515], [14.974, -13.814, 31.503], [13.8, -11.403, 31.488], [12.628, -9.0, 31.48], [17.354, -12.761, 31.506], [16.163, -10.338, 31.523], [8.504, -9.398, 33.564], [7.325, -6.982, 33.564], [6.147, -10.471, 33.564], [12.039, -10.739, 33.564], [10.861, -8.324, 33.564], [9.682, -11.813, 33.564], [15.575, -12.081, 33.564], [14.396, -9.666, 33.564], [13.218, -13.154, 33.564], [17.932, -11.008, 33.564], [16.753, -14.496, 33.564], [7.914, -11.142, 35.51], [6.736, -8.727, 35.51], [5.558, -6.312, 35.51], [11.45, -12.484, 35.51], [10.272, -10.068, 35.51], [9.093, -7.653, 35.51], [14.986, -13.825, 35.51], [13.807, -11.41, 35.51], [12.629, -8.995, 35.51], [17.343, -12.752, 35.51], [16.164, -10.337, 35.51]]}, "notes_on_the_results": {"warnings": ["The energies of rutile's (110) slabs swing between odd and even numbers of layers. The work to part is 0.92 J/m² on six layers and 0.99 on seven, and thicker slabs weren't tried under this film.", "To fit the cell, the film's area is reduced by over 5%. The metal's surface energy is that strained film's. The comparison with measurements used unstrained ones, so it doesn't test this one.", "The work to part, the contact angle and any cap on the work of adhesion are the strained film's too. A thick film or a drop would shed the strain, and its values would need a less strained cell."], "why_null": "work_to_part_before_sides_relax_J_per_m2, work_to_part_by_PET_MAD_J_per_m2 and given_back_as_sides_relax_J_per_m2 weren't calculated for the slabs that give the work to part. Values of electron_barrier_with_HSE06_edges_eV and barrier_range_over_the_middle_atoms_eV that aren't known to be sound are left out."}, "run_times": ["search of a film's placings with PET-MAD (116 atoms): 71 s on 16 vCPUs (AMD EPYC).", "r²SCAN+rVV10 relaxation of a slab, 5 runs (44 to 116 atoms): 34 to 295 s each on 16 vCPUs (AMD EPYC, Intel Xeon).", "r²SCAN+rVV10 relaxation of a joined cell, 2 runs (188 to 212 atoms): 252 to 784 s each on 32 vCPUs (AMD EPYC, Intel Xeon).", "r²SCAN+rVV10 relaxation of a bare slab, 4 runs (144 to 168 atoms): 89 to 1,176 s each on 16 vCPUs (AMD EPYC, Intel Xeon).", "r²SCAN+rVV10 relaxation of a bare film in the DFT code, 4 runs (44 atoms): 52 to 194 s each on 16 vCPUs (AMD EPYC, Intel Xeon).", "r²SCAN+rVV10 relaxation of a metal's crystal and slab, 2 runs (1 to 8 atoms): 12 to 45 s each on 16 vCPUs (AMD EPYC, Intel Xeon)."]}